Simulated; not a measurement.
{"fragment": "Cl", "formula": "Cl", "covered_by": "Si*, 15 in the cell, or 13.0 a nm²", "face": "NiSi(111)", "about": "Part of a network of reactions for the thermal atomic layer deposition of NiSi on itself. The slab was cut from the crystal at rev-vdW-DF2's lattice (a = 5.156, b = 3.364, c = 5.600 Å), and is 8.2 Å thick, with its lowest 57% of atoms held and Ni and Si outermost. In rev-vdW-DF2 it had the lowest surface energy, by only 1 to 3%, of 39 endings of 9 low-index faces that aren't polar, each in its smallest cell, at chemical potentials midway between those of the film's equilibria with its two neighbouring solids. In rev-vdW-DF2's tests of this slab with Cl, CO and an adatom, a finer k-mesh than the energies' moved an energy of adsorption by up to 0.01 eV (0.8%), a wider cell (where the site was the same) by 0.009 eV (0.7%), and more held layers by 0.03 eV (2.3%), where the percentages are of those energies' mean size.", "method": "Plane-wave PAW DFT in our DFT code. rev-vdW-DF2 made the structures and vibrations, from starts that learned potentials proposed, and r²SCAN+rVV10, optB88-vdW and RPBE are single points on those structures. optB88-vdW is close kin to rev-vdW-DF2, so their agreement shows little. RPBE has no dispersion, so it binds large fragments too weakly, to the slab and to each other. A star marks what is adsorbed. Energies are electronic, with no zero-point energy unless they say so. PET-MAD ran with D3 dispersion. The slab is Ni42Si48, with its lowest 51 atoms held, in a cell of 1.16 nm² by 25 Å, with a dipole correction. Its k-mesh is 2×2 shifted for structures and 3×3 shifted for energies, which are extrapolated from a Gaussian smearing of 0.2 eV. Each energy had a search for lower electronic states. rev-vdW-DF2's also tested for a magnet, and the other methods have spin only where it found one. In a bond or a structure the slab's atoms are marked (s) and the layer's (l), and z is from the slab's highest atom under the layer alone. Atoms count as bonded within 1.22 times the sum of their covalent radii plus 0.1 Å, and hollows of different stacking aren't told apart. Wavenumbers are with the slab held still, so by the reduced mass the stretch of a bond to one of its atoms is too low, by up to about half where that atom is much the lighter. The layer is held still too, so the stretch of a heavy atom's bond to one of its light atoms can be several times too low. The layer serves as the surface. Its atoms stay near their places in the lowest arrangement found in which all touch the slab, and none of the slab's moves by over about 1.8 Å. Each energy is taken against that layer alone. Whatever the equation names is added to the whole layer. Whether such a layer would form, or last at a process's temperature, isn't tested here.", "the_layer_alone_in_rev-vdW-DF2": {"copies_by_their_bonds": {"Si to 2 Si": 6, "Si to 2 Ni and 1 Si": 3, "Si to 1 Ni and 2 Si": 3, "Si to 1 Ni and 1 Si": 3}, "contacts_of_bonding_length_between_copies": {"Si–Si": 21}}, "known_errors": ["Against 9 binding energies of H, O and small molecules on Ru, Rh and Ir, derived from measurements, the mean absolute error was 0.33 eV (29% of the mean size) in rev-vdW-DF2, 0.49 (43%) in r²SCAN+rVV10, 0.33 (29%) in optB88-vdW and 0.29 (25%) in RPBE. In rev-vdW-DF2, all of them were too strong. RPBE's error is mostly that of NH₃ and two alkanes, which it binds too weakly or not at all. In rev-vdW-DF2, 7 differences between them of over 0.2 eV (0.61 on average) were 25% off, and 100% had the right sign. So rev-vdW-DF2 missed our pass mark (0.2 eV and 25%, with differences under 50% off and 85% right in sign). Trends between faces are barely tested. No measured case had a halogen, a precursor or a large ligand, or was on Mo or a compound.", "That check is of clean faces. Among spectators only two values were checked, water's binding among O on Ru and CO's barrier to burning among O on Rh (with 0.44 of a layer, against the measured 0.5), and the mean absolute error was 0.18 eV (20% of the mean size) in rev-vdW-DF2, 0.33 (37%) in r²SCAN+rVV10, 0.18 (21%) in optB88-vdW and 0.27 (30%) in RPBE. These are too few for a pass.", "A lower arrangement may exist. A fragment that is no step's reactant has seldom had such a start.", "Of 161 random states and tops on covered faces, a search twice as long from another seed found one lower by over 0.1 eV for 29 (18%), by 1.12 eV at most, and only a higher one for 25. It found one for 1 of the 2 that had none.", "In 14 random cases with no spin in the narrower cells, VASP's r²SCAN+rVV10 gave the saddles' heights over their two ends within 0.008 eV of this program's on average (1.0% of their mean size), and 0.04 eV at worst."], "search": "The learned potential PET-MAD relaxed 32 starts. Another learned potential relaxed the lowest again, with more starts. DFT relaxed 2 of the proposed structures.", "reaction": "Cl(g) → Cl*", "its_energy_eV": {"covered": {"rev-vdW-DF2": -3.64, "r²SCAN+rVV10": -3.67, "optB88-vdW": -3.65, "RPBE": -3.2, "range": "0.47 eV, 13% of their mean size (0.03 eV without RPBE)", "signs": "agree"}, "clean": {"rev-vdW-DF2": -3.84, "r²SCAN+rVV10": -3.98, "optB88-vdW": -3.82, "RPBE": -3.45}}, "rise_from_the_clean_face_eV": {"rev-vdW-DF2": 0.19, "r²SCAN+rVV10": 0.31, "optB88-vdW": 0.16, "RPBE": 0.25, "range": "0.15 eV, 66% of their mean size (0.15 eV without RPBE)", "signs": "agree"}, "in_rev-vdW-DF2": {"bonded": "Cl to 1 Si", "bonded_on_the_clean_face": "Cl to 1 Si", "bonds_to_the_slab_Å": {"Cl1–Si(l)": [2.12]}, "bader_charge_e": -0.75, "work_function_eV": {"the_layer_alone": 4.43, "with_it": 4.6}, "structure_Å": "Cl1 0.00 0.00 3.81; Si(l) -0.93 -0.46 1.95"}, "run_times": ["a search for a fragment's layers with the learned potential PET-MAD (111 atoms): 1,681 s on 16 vCPUs (AMD EPYC).", "anneals by molecular dynamics, and relaxations with a learned potential, and not DFT (105 atoms): 44 s on one shared H100.", "relaxations with a learned potential, and not DFT, 2 runs (105 to 106 atoms): 4 s each on one shared H100.", "rev-vdW-DF2 relaxation of a slab in our DFT code, 6 runs (105 to 106 atoms): 53 to 165 s each on 16 vCPUs (AMD EPYC, Intel Xeon).", "rev-vdW-DF2 single point on a slab in our DFT code, with a search for lower electronic states, 3 runs (105 to 106 atoms): 82 to 371 s each on 16 vCPUs (AMD EPYC, Intel Xeon).", "a search for a fragment's poses with the learned potential PET-MAD (106 atoms): 94 s on 16 vCPUs (AMD EPYC).", "r²SCAN+rVV10 single point on a slab in our DFT code, with a search for lower electronic states, 2 runs (105 to 106 atoms): 137 to 211 s each on 16 vCPUs (AMD EPYC, Intel Xeon).", "optB88-vdW single point on a slab in our DFT code, with a search for lower electronic states, 2 runs (105 to 106 atoms): 40 to 45 s each on 16 vCPUs (AMD EPYC).", "RPBE single point on a slab in our DFT code, with a search for lower electronic states, 2 runs (105 to 106 atoms): 33 to 37 s each on 16 vCPUs (AMD EPYC).", "rev-vdW-DF2 force constants of an adsorbate by finite differences in our DFT code (106 atoms): 97 s on 16 vCPUs (AMD EPYC)."]}